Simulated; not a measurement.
{"formula": "CsN3S2O4", "space_group": "P2_1/c", "property": "spin–orbit splittings at the band edges", "method": {"name": "r²SCAN with spin–orbit coupling", "program": "dft", "known_error": "In our tests on 11 semiconductors with no atom heavier than tellurium, r²SCAN's split-off energies were typically 5% under the measured ones (in Carrier and Wei, arXiv:cond-mat/0403409), while its gaps are usually too narrow, and its spin splittings have had only one test against measurement (Sakano et al., arXiv:1205.3005)."}, "notes": ["The bands, and so the gap, were made self-consistent with spin–orbit coupling, with no atom moved.", "The crystal has an inversion, which with time reversal keeps every level twofold, so no band's spins are split.", "Coordinates of k are in the reciprocal axes of the conventional cell.", "The remaining notes are on the crystal's structure and ground state.", "r²SCAN makes azides too stable beside N₂. So an azide can seem stable though the real one would release energy by giving off N₂.", "The gap in r²SCAN is typically 20 to 30% too narrow, by our tests."], "structure": {"cell": {"a": 9.128, "b": 10.517, "c": 8.181, "beta": 109.49}, "sites": [["Cs", "4e", 0.2015, 0.0819, 0.3999], ["N", "4e", 0.0495, 0.7166, 0.9218], ["N", "4e", 0.1407, 0.7216, 0.5203], ["N", "4e", 0.2371, 0.6545, 0.6191], ["S", "4e", 0.2802, 0.0037, 0.9373], ["S", "4e", 0.4561, 0.7286, 0.2338], ["O", "4e", 0.1678, 0.5411, 0.2752], ["O", "4e", 0.228, 0.1109, 0.0165], ["O", "4e", 0.4356, 0.6363, 0.0946], ["O", "4e", 0.432, 0.1713, 0.7616]], "relaxed_in": "r²SCAN", "starting_structure": "a measured one from the Crystallography Open Database"}, "values": {"r²SCAN_gap_without_the_coupling_eV": 3.04, "r²SCAN_gap_with_the_coupling_eV": 3.04, "valence_top_at": "zone-boundary point k = (0.5, 0, 0)", "conduction_bottom_at": "zone-boundary point k = (0, 0.5, 0.5)", "valence_spin_splitting_meV": 0, "valence_spin_splitting_coefficient_α_eV_Å": 0, "conduction_spin_splitting_meV": 0, "conduction_spin_splitting_coefficient_α_eV_Å": 0}, "ground_state": {"method": "r²SCAN", "program": "dft", "energy_above_hull_meV_per_atom": 306, "magnetic_order": "none"}, "notes_on_the_results": {"notes": ["Without the coupling, neither edge is a threefold level that lies clear of the other bands, so no split-off energy is given."]}, "run_times": {"this_property": ["r²SCAN+SOC single point with band energies (40 atoms, 16 k-points, with a search for the band edges over many further k-points): 26 s on 16 vCPUs (AMD EPYC)."]}}